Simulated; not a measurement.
{"material": "amorphous Sn₃₄Ga₃₃Zn₃₃ oxide", "nominal_atomic_percent": {"Ga": 13.17, "O": 60.08, "Sn": 13.57, "Zn": 13.17}, "how_its_cells_were_made": "The learned potential PET-MAD-S 1.6 cooled 6 melts of about 101 atoms (starting temperature 3300 to 3600 K) at 73 to 79 K/ps, with its pressure corrected to DFT's, to 45% of their starting temperature, and then to 300 K in a few ps. VASP, in r²SCAN+rVV10 without spin, then relaxed each glass's atoms and volume at 0 K. Springs kept the hot anions from pairing. So fast a quench leaves more disorder than a real glass has, and the composition may really crystallise or unmix.", "cell": "Number 4 of 6. One cell's values scatter about the glass's.", "atoms_in_the_cell": {"Ga": 14, "O": 60, "Sn": 13, "Zn": 13}, "structure": {"method": "A learned potential's quench, last relaxed in r²SCAN+rVV10 by our DFT code.", "cubic_cell_side_angstrom": 10.727, "positions_angstrom": {"Ga": [[8.38, 2.15, 7.97], [5.58, 2.89, 2.7], [2.39, 8.4, 8.05], [3.77, 3.72, 8.43], [9.92, 9.99, 3.44], [0.84, 5.3, 9.01], [0.06, 0.01, 8.61], [10.28, 6.31, 3.67], [4.29, 10.68, 3.0], [5.91, 9.37, 0.24], [7.28, 9.06, 5.05], [3.07, 4.7, 0.23], [9.49, 9.08, 0.22], [2.58, 4.88, 3.0]], "O": [[10.0, 2.75, 1.68], [4.23, 7.75, 7.8], [7.03, 5.9, 10.43], [4.36, 5.03, 9.69], [3.83, 7.59, 3.97], [9.08, 5.98, 7.87], [7.15, 3.68, 3.25], [7.39, 3.12, 9.22], [0.45, 1.01, 7.09], [0.57, 4.34, 7.29], [9.93, 10.42, 1.57], [8.55, 8.68, 6.37], [10.48, 6.62, 5.46], [3.34, 10.13, 6.91], [3.75, 4.67, 6.88], [5.15, 2.99, 0.93], [5.76, 10.08, 5.35], [7.62, 8.84, 0.71], [10.17, 4.63, 10.05], [0.68, 9.19, 7.84], [4.95, 7.8, 0.06], [9.64, 7.24, 0.55], [2.58, 8.46, 1.65], [0.44, 9.95, 4.85], [7.8, 5.54, 5.55], [0.86, 0.74, 10.29], [2.04, 1.96, 4.44], [8.16, 9.3, 3.48], [4.0, 3.48, 3.45], [5.24, 9.45, 2.01], [4.66, 2.16, 8.9], [0.84, 5.69, 2.47], [2.33, 7.95, 5.96], [9.84, 1.94, 9.06], [6.17, 7.61, 5.56], [2.24, 4.85, 4.76], [10.09, 4.22, 4.34], [5.44, 2.81, 5.72], [0.67, 8.83, 10.64], [3.06, 0.58, 1.69], [1.68, 5.96, 10.68], [8.45, 3.25, 6.53], [5.72, 1.11, 3.16], [3.66, 5.71, 1.77], [6.32, 5.56, 7.77], [7.67, 1.28, 0.83], [7.4, 0.73, 7.37], [2.83, 2.06, 6.93], [3.08, 9.73, 9.46], [5.87, 0.02, 9.78], [2.09, 3.65, 1.52], [9.17, 10.22, 9.53], [6.24, 6.74, 2.51], [1.65, 6.66, 8.12], [3.18, 10.13, 4.33], [8.73, 5.97, 2.75], [0.17, 8.13, 3.02], [2.13, 3.73, 9.35], [6.88, 8.1, 8.61], [8.87, 1.01, 3.79]], "Sn": [[1.92, 0.44, 5.79], [2.13, 10.11, 0.39], [3.42, 3.29, 5.43], [7.78, 6.87, 1.23], [7.55, 7.0, 7.03], [0.91, 7.3, 1.19], [5.4, 6.68, 9.16], [4.31, 8.56, 5.78], [8.99, 2.91, 3.42], [9.69, 4.85, 6.26], [6.14, 2.02, 10.3], [9.65, 1.32, 0.27], [4.43, 7.52, 2.09]], "Zn": [[7.47, 9.9, 8.43], [2.2, 5.98, 6.38], [4.0, 0.42, 8.45], [6.09, 1.1, 5.98], [1.93, 8.5, 4.03], [7.07, 5.66, 3.83], [2.38, 2.12, 2.58], [7.4, 0.21, 2.56], [1.07, 2.61, 8.01], [10.57, 8.44, 6.27], [8.37, 4.91, 9.43], [6.57, 4.13, 6.49], [0.26, 4.29, 0.98]]}}, "density": {"method": "The volume that VASP's r²SCAN+rVV10 gave after the learned potential's quench.", "known_error": "It was 4% from the measured density (root mean square) in 45 oxide glasses and dense films.", "g_per_cm3": 5.82}, "thermal_conductivity": {"method": "Calculated by the harmonic theory of Allen and Feldman, in r²SCAN+rVV10 without spin, by our plane-wave PAW DFT code. That relaxed the cell's atoms again at its volume, to 0.003 eV/Å, and found its force constants by perturbation theory, at 500 eV and Γ. They were interpolated to 4×4×4 wavevectors, with the long-ranged forces of the Born charges. A mode's diffusivity sums its couplings to the others by the heat flux, and we gave that sum's delta function a Gaussian's standard deviation of 1 meV, which is four spacings of the lower half of the modes. The modes have Bose–Einstein statistics, and the structure is frozen at every temperature. Anharmonicity, the long free paths of sound waves, any electrons' heat and a film's interfaces are left out.", "known_error": "It usually reads low, and it failed its check on films. For about 55 bulk oxide glasses at room temperature, it gave a median 0.8 of the measured value, and 0.65 to 1.1 for eight in ten. About a quarter of those were measured as diffusivities, which we multiplied by our own heat capacities. For 19 oxide and nitride films the median was 0.8 too, but that range was 0.5 to 1.6, and it predicted the changes between one laboratory's films no better than assuming none. In–Zn and In–Ga–Zn oxides read 0.45 to 0.75, and no oxide of Hf or Zr could be checked. Other temperatures are nearly unchecked, and the cold values can be much lower still, as Si₃N₄'s was at 100 K.", "at_300_k_w_per_m_k": 0.823, "along_x_y_and_z_at_300_k_w_per_m_k": [0.774, 0.851, 0.844], "by_temperature_w_per_m_k": {"100 K": 0.453, "150 K": 0.604, "200 K": 0.705, "250 K": 0.774, "300 K": 0.823, "400 K": 0.883, "500 K": 0.915, "600 K": 0.935}}, "dielectric_response": {"method": "Perturbation theory in r²SCAN+rVV10 by our DFT code, on a shifted 2×2×2 mesh, with the ions' part from the harmonic modes at Γ. One soft mode can dominate that part in a cell.", "known_error": "These weren't themselves checked against measurements. In 356 oxide cells both constants were a median 2% above those of a method in VASP, whose static constant erred by about 25% against measured oxides. That one was 1.6 to 1.8 times too high for five of nine films with much La or Zr, and only 0.4 to 0.6 of the four highest measured constants, those of Nb₂O₅, SrTa₂O₆, LaLuO₃ and a bismuth borate.", "electronic_dielectric_constant": 3.97, "static_dielectric_constant": 13.4, "mean_born_charges_e": {"Ga": 2.98, "O": -2.02, "Sn": 3.95, "Zn": 2.18}}, "run_times": ["r²SCAN+rVV10 relaxation, perturbation theory with a field and Allen–Feldman sums in our DFT code (100 atoms): 558 s on 16 vCPUs (AMD EPYC)."]}